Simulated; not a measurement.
{"formula": "HgSbAs", "space_group": "R3m", "property": "vacancy", "of": {"defect": "Sb vacancy", "charge": 0}, "method": {"name": "r²SCAN+rVV10 supercell, relaxed in a fixed cell", "program": "dft", "known_error": "In 25 pure metals the vacancy's energy was 0.3 eV from the measured one on average and up to 1.1 eV off; no alloy or metallic compound was checked, and of magnetic compounds only two oxides, whose O vacancies were 0.3 and 0.9 eV too high."}, "notes": ["The values leave out spin–orbit coupling."], "caution": "The crystal's structure or ground state is in some doubt; see the notes after the results.", "structure": {"cell": {"a": 3.864, "c": 19.985}, "sites": [["Hg", "3a", 0, 0, 0], ["Sb", "3a", 0, 0, 0.4699], ["As", "3a", 0, 0, 0.2113]], "relaxed_in": "r²SCAN+rVV10", "starting_structure": "a calculated one from the Alexandria database"}, "values": {"formation_energy_with_its_atom_put_in_its_element_eV": null, "element_as": null, "change_of_net_moment_muB": null}, "ground_state": {"method": "r²SCAN+rVV10", "program": "dft", "energy_above_hull_meV_per_atom": 75, "magnetic_order": "none"}, "notes_on_the_results": {"notes": ["Its energy isn't settled. One Hg lies 9.3 Å away, about as far as the supercell reaches, yet its bond to one Hg, which is 6.5 Å from the defect, goes from 3.86 to 4.28 Å. So the distortion may be that of the defect and its copies together, and a lone one's may differ. In a supercell of 48 atoms that repeats every 11.1 Å, the calculation gave 1.58 eV for the vacancy, against rhombohedral Sb (space group R-3m). The vacancy is set against the supercell relaxed without it, which lies 0.06 eV under the undistorted crystal. A lone vacancy's energy in this crystal may be very different, so nothing here counts as a value. A learned potential (PET-OMat) gave DFT its first guess.", "The remaining notes are on the crystal's structure and ground state.", "The crystal's strongest bonds, judged by their lengths, formed layers before its relaxation, and now form a three-dimensional network."]}, "run_times": {"this_property": ["The learned potential PET-OMat, relaxations of a supercell with a vacancy (47 atoms, 1 defect position): 47 s on 16 vCPUs (Intel Xeon).", "r²SCAN+rVV10 relaxation in a fixed cell, 4 runs (3×3×3 k-mesh): from 72 s (47 atoms, 7 steps) to 8.8 min (47 atoms, 17 steps) on 16 vCPUs, summing to 16 min.", "r²SCAN+rVV10 single point, 3 runs: from 7 s (3 atoms, 432 k-points) to 1.7 min (47 atoms, 3×3×3 k-mesh) on 4 vCPUs (Intel Xeon 6975P-C), summing to 2.1 min.", "r²SCAN+rVV10 single point, 3 runs (108 k-points): from 90 s to 4.0 min (both of those: 47 atoms) on 16 vCPUs (Intel Xeon), summing to 8.6 min.", "Together these used 7.0 vCPU-hours.", "Its runs, timed or not, include those on the perfect crystal, but not any shared ones behind its element's energy."]}}